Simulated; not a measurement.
{"formula": "BaSr2I6", "space_group": "C2/m", "property": "orbital make-up of the electronic states", "method": {"name": "r²SCAN+rVV10, with Löwdin's projections of the states", "program": "our DFT code", "known_error": "In our tests on 61 crystals, our DFT code and VASP agreed within 0.05 eV on a centre and 1 point on a share nine times in ten, but another choice of orbitals often changes a share by 10 to 60% of itself, and typically moves a centre by 0.1 eV, or by 0.3 for an early metal's d and 0.7 for a metal's p."}, "notes": ["Our DFT code projects the states on free atoms' orbitals, made orthogonal by Löwdin's method, and our own script averages over energy, so counts and shares are approximate.", "A shell's centre is the mean energy of the middle 80% of its filled states, over all its element's atoms, and its marks are the means around their 10% and 90% points. Its count includes its share of the bonds, so a formally empty shell has one too.", "Energies are from the valence-band top, and states are counted down to −17 eV. A shell may have gaps between its marks, so its centre is a mean and needn't be a level. Weight in a distant band can pull a mark far out, and the centre too.", "The shares of the highest filled and the lowest empty state are means over any states that are degenerate with them. Those within 0.3 eV can differ, since a flatter band nearby can outweigh that state.", "The rest of the states lies in shells that aren't named, such as most elements' outer s, or in no orbital, as between the atoms. Most metals' empty p shells aren't projected on, so their neighbours' counts and shares take in part of that weight.", "The empty d shells of Ba and Sr are projected on for the shares, and not for the counts.", "The d shells of Ba and Sr are wide enough to take in part of the neighbours' states, so their weight in the filled states can be too high.", "These states are calculated without spin–orbit coupling, which would split Ba 5p and I 5p.", "The remaining notes are on the crystal's structure and ground state.", "The gap of a halide in r²SCAN+rVV10 is typically 25 to 35% too narrow, by our tests.", "With spin–orbit coupling a gap in r²SCAN+rVV10 is usually too narrow, so it needn't be nearer the real one than the gap without."], "structure": {"cell": {"a": 19.572, "b": 4.892, "c": 8.907, "beta": 94.04}, "sites": [["Ba", "2a", 0, 0, 0], ["Sr", "4i", 0.3326, 0, 0.657], ["I", "4i", 0.1652, 0, 0.5929], ["I", "4i", 0.1741, 0, 0.0962], ["I", "4i", 0.4991, 0, 0.7316]], "relaxed_in": "r²SCAN+rVV10", "starting_structure": "a calculated one from the Alexandria database"}, "values": {"filled_shells": {"Ba 5p": {"electrons_per_atom": 6.0, "centre_eV": -12.15, "lower_mark_eV": -12.5, "upper_mark_eV": -11.0}, "I 5p": {"electrons_per_atom": 5.7, "centre_eV": -1.16, "lower_mark_eV": -1.9, "upper_mark_eV": -0.5}}, "shares_within_0.3_eV_of_the_valence_band_top_percent": {"I 5p": 97, "Sr 4d": 1, "Ba 5d": 1, "the rest": 1}, "shares_within_0.3_eV_of_the_conduction_band_bottom_percent": {"Ba 5d": 53, "Sr 4d": 31, "I 5p": 6, "the rest": 10}, "shares_of_the_highest_filled_state_percent": {"I 5p": 99, "the rest": 1}, "shares_of_the_lowest_empty_state_percent": {"Ba 5d": 57, "Sr 4d": 29, "I 5p": 5, "the rest": 9}}, "ground_state": {"method": "r²SCAN+rVV10", "program": "our DFT code", "energy_above_hull_meV_per_atom": 47, "magnetic_order": "none"}, "notes_on_the_results": {"notes": ["The highest energy at which Ba 5p holds most of the states is −12.04 eV, and the next band begins 0.45 eV above that.", "The remaining notes are on the crystal's structure and ground state.", "Another structure of this formula, one from the Materials Project in space group C2/c, lies 17 meV per atom below the crystal."]}, "run_times": {"this_property": ["Our DFT code, r²SCAN+rVV10 single point with density of states, 2 runs (9 atoms, 108 k-points, 1,008-point k-mesh for the density of states): 33 to 80 s each on 16 vCPUs.", "Of these, the runs added for the analysis of the shells (methods run: r²SCAN+rVV10) used 21 vCPU-minutes.", "Of these, the runs added for the analysis of the band edges (methods run: r²SCAN+rVV10) used 8.8 vCPU-minutes.", "A calculation may also rest on runs that weren't added for it."]}}